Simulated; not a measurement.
{"fragment": "Al(N(CH3)2)2(CH3)", "formula": "AlC5H15N2", "face": "Al₃Ta(110)", "about": "Part of a network of reactions for the thermal atomic layer deposition of Al3Ta on itself. The slab was cut from the crystal at rev-vdW-DF2's lattice (a = 3.846, c = 8.550 Å), and is 8.1 Å thick, with its lowest 57% of atoms held and Al outermost. In rev-vdW-DF2 it had the lowest surface energy of 23 endings of 9 low-index faces that aren't polar, each in its smallest cell, at chemical potentials midway between those of the film's equilibria with its two neighbouring solids. In rev-vdW-DF2's tests of this slab with Cl, CO and an adatom, a finer k-mesh than the energies' moved an energy of adsorption by up to 0.01 eV (0.7%), a wider cell (where the site was the same) by 0.01 eV (0.6%), and more held layers by 0.04 eV (2.3%), where the percentages are of those energies' mean size.", "method": "Plane-wave PAW DFT. rev-vdW-DF2 made the structures and vibrations, from starts that learned potentials proposed, and r²SCAN+rVV10, optB88-vdW and RPBE are single points on those structures. optB88-vdW is close kin to rev-vdW-DF2, so their agreement shows little, and RPBE has no dispersion, so it binds large fragments too weakly. A star marks what is adsorbed. Each fragment is alone in its cell on a clean face, where a film that grows is crowded and rough. Energies are electronic, with no zero-point energy unless they say so. The slab is Al66Ta18, with its lowest 48 atoms held, in a cell of 1.40 nm² by 25 Å, with a dipole correction. Its k-mesh is 2×2 shifted for structures and 3×3 for energies, which are extrapolated from a Gaussian smearing of 0.2 eV. Each energy had a search for lower electronic states. rev-vdW-DF2's also tested for a magnet, and the other methods have spin only where it found one. Free molecules and solids were relaxed in rev-vdW-DF2 too, in cells and meshes of their own, and each method has one cutoff for them and the slab. Atoms count as bonded within 1.22 times the sum of their covalent radii plus 0.1 Å, and hollows of different stacking aren't told apart. Wavenumbers are with the slab held still, so by the reduced mass the stretch of a bond to one of its atoms is too low, by up to about half where that atom is much the lighter.", "search": "The learned potential PET-MAD relaxed 112 starts, which were made by docking it at random sites. It then tried 96 changes to the lowest. Another learned potential relaxed 144 more starts. DFT relaxed 3 of the proposed structures.", "known_errors": ["Against 9 binding energies of H, O and small molecules on Ru, Rh and Ir, derived from measurements, the mean absolute error was 0.33 eV (29% of the mean size) in rev-vdW-DF2, 0.49 (43%) in r²SCAN+rVV10, 0.33 (29%) in optB88-vdW and 0.29 (25%) in RPBE. In rev-vdW-DF2, all of them were too strong. RPBE's error is mostly that of NH₃ and two alkanes, which it binds too weakly or not at all. In rev-vdW-DF2, 7 differences between them of over 0.2 eV (0.61 on average) were 25% off, and 100% had the right sign. So rev-vdW-DF2 missed our pass mark (0.2 eV and 25%, with differences under 50% off and 85% right in sign). Trends between faces are barely tested. No measured case had a halogen, a precursor or a large ligand, or was on Mo or a compound.", "In all 26 whole reactions that were checked against tabulated enthalpies (of metal halides, carbonyls and RuO₄), all four methods put the way from the gaseous precursor to the film too far uphill, by a mean 1.6 to 1.9 eV a molecule (47% to 57% of the mean size). Their spread doesn't show this error, and how it's shared among the steps is unknown.", "A random 75 early fragments were searched again, about three times as hard and from another seed. In rev-vdW-DF2 that found a state over 0.1 eV lower (3% of a mean formation energy) in 6 of them, by at most 0.8 eV. The larger ones among them had had about 50 to 65 starts on PET-MAD, where later ones have 112."], "first_starts_that_became_something_else_on_PET-MAD": {"Al(N(CH3)2)2* + CH3*": 8}, "adsorption_energy_eV": {"reaction": "Al(N(CH3)2)2(CH3)(g) → Al(N(CH3)2)2(CH3)*", "rev-vdW-DF2": -2.88, "r²SCAN+rVV10": -3.1, "optB88-vdW": -2.9, "RPBE": -1.32, "range": "1.78 eV, 70% of their mean size (0.22 eV without RPBE)", "signs": "agree"}, "formation_energy_eV": {"reaction": "Al(solid) + 5 CH4(g) + 2 NH3(g) → Al(N(CH3)2)2(CH3)* + 5.5 H2(g)", "rev-vdW-DF2": 1.03, "r²SCAN+rVV10": 1.38, "optB88-vdW": 0.72, "RPBE": 3.6, "range": "2.88 eV, 171% of their mean size (0.66 eV without RPBE)", "signs": "agree"}, "desorption": {"about": "Whole, by detailed balance with an ideal gas, assuming that every collision sticks with no barrier, on 15 sites a nm². It may react sooner. The adsorbate's atoms vibrate harmonically on a rigid slab, with imaginary modes and those under 50 cm⁻¹ raised to that, which understates the entropy of what is loosely bound.", "°C": [200, 300, 400], "rev-vdW-DF2_zero_point_change_on_adsorbing_eV": 0.06, "free_energy_of_adsorption_at_10_Pa_eV": {"rev-vdW-DF2": [-1.24, -0.91, -0.59], "r²SCAN+rVV10": [-1.47, -1.14, -0.81], "optB88-vdW": [-1.27, -0.94, -0.61], "RPBE": [0.31, 0.64, 0.97]}, "log10_rate_constant_per_s": {"rev-vdW-DF2": [-9.4, -4.2, -0.6], "r²SCAN+rVV10": [-11.8, -6.2, -2.3], "optB88-vdW": [-9.7, -4.5, -0.8], "RPBE": [7.1, 9.4, 11.0], "range": [18.9, 15.6, 13.3], "range_without_RPBE": [2.4, 2.0, 1.7]}}, "in_rev-vdW-DF2": {"bonded": "Al to 2 Al and 1 Ta; N to 1 Al (×2)", "bonds_to_the_slab_Å": {"Al1–Al(s)": [2.9, 2.9], "Al1–Ta(s)": [2.9], "N10–Al(s)": [2.01], "N19–Al(s)": [2.01]}, "own_bonds_Å": {"Al1–C2": 2.0, "Al1–N10": 2.04, "C6–N10": 1.48, "N10–C11": 1.48, "Al1–N19": 2.04, "C15–N19": 1.48, "N19–C20": 1.48}, "bader_charge_e": -0.75, "bader_charges_e": {"Al1": 1.83, "C2": -0.68, "C6": 0.3, "N10": -1.48, "C11": 0.29, "C15": 0.3, "N19": -1.48, "C20": 0.29}, "work_function_eV": {"clean": 4.01, "with_it": 3.44}, "d_band_centre_of_the_bonded_atoms_when_clean_eV": 0.47, "largest_move_of_a_slab_atom_Å": 0.16, "wavenumbers_cm-1": "59 82 87 118 143 155 168 188 197 199 218 222 235 257 274 282 297 318 336 371 442 456 484 484 587 633 648 879 884 1016 1019 1072 1076 1084 1090 1136 1138 1183 1194 1197 1379 1384 1392 1395 1408 1410 1414 1422 1427 1433 1438 1448 1456 1460 2885 2888 2889 2892 2905 2934 2939 2948 2950 2961 2962 2973 2983 2992 3006", "poses_and_their_eV_above_it_on_the_structures_mesh": [["Al to 2 Al and 1 Ta; N to 1 Al (×2)", 0.0], ["Al to 2 Al and 1 Ta; N to 1 Al (×2)", 0.25], ["Al to 3 Al and 1 Ta; N to 1 Al (×2)", 0.38]], "structure_Å": "Al1 0.00 0.00 1.68; C2 -1.52 0.02 2.96; H3 -2.16 0.91 2.85; H4 -2.19 -0.85 2.83; H5 -1.18 0.00 4.01; C6 2.29 -1.67 2.87; H7 3.03 -1.04 2.36; H8 2.72 -2.69 2.95; H9 2.14 -1.28 3.89; N10 1.02 -1.71 2.11; C11 0.15 -2.69 2.80; H12 -0.03 -2.39 3.85; H13 -0.83 -2.76 2.31; H14 0.61 -3.69 2.78; C15 2.34 1.61 2.83; H16 2.80 2.61 2.91; H17 3.05 0.96 2.30; H18 2.20 1.22 3.86; N19 1.06 1.69 2.11; C20 0.22 2.68 2.82; H21 0.71 3.67 2.81; H22 0.05 2.37 3.87; H23 -0.77 2.79 2.34; Ta(s) -0.19 0.00 -1.22; Al(s) 1.22 -2.14 0.16; Al(s) 1.22 2.14 0.16"}, "run_times": ["a search for a fragment's poses with the learned potential PET-MAD (107 atoms): 814 s on 16 vCPUs (AMD EPYC).", "relaxations with a learned potential, and not DFT (107 atoms): 31 s on one shared H100.", "rev-vdW-DF2 relaxation of a slab, 4 runs (84 to 107 atoms): 35 to 264 s each on 16 vCPUs (AMD EPYC).", "rev-vdW-DF2 single point on a slab, with a search for lower electronic states, 3 runs (84 to 107 atoms): 18 to 1,084 s each on 16 vCPUs (AMD EPYC, Intel Xeon).", "r²SCAN+rVV10 single point on a slab, with a search for lower electronic states, 2 runs (84 to 107 atoms): 126 to 171 s each on 16 vCPUs (AMD EPYC).", "optB88-vdW single point on a slab, with a search for lower electronic states, 2 runs (84 to 107 atoms): 29 to 135 s each on 16 vCPUs (AMD EPYC, Intel Xeon).", "RPBE single point on a slab, with a search for lower electronic states, 2 runs (84 to 107 atoms): 28 to 50 s each on 16 vCPUs (AMD EPYC).", "rev-vdW-DF2 force constants of an adsorbate by finite differences in the DFT code, 4 runs (107 atoms): 518 to 2,608 s each on 16 vCPUs (AMD EPYC, Intel Xeon)."]}